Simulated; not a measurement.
{"formula": "Fe5NiRh2", "space_group": "I4/mmm", "property": "magnetic ground state among collinear orders", "method": {"name": "r²SCAN", "program": "dft", "known_error": "On metals of V to Ni other than oxides and halides in our tests, it told rightly whether a magnet has a net moment or is an antiferromagnet in 82 of 96, made strong magnets' net moments 14% too large on average, and gave moments to 13 of 22 that have no magnetic order. Its competing phases and elements may have used any of our builds. Put on one zero, their energies agreed within 0.13 meV per atom in nine of ten, but about one magnetic run in fifty ended in another state."}, "notes": ["The moments are spins alone, and a site's is that within a sphere whose radius is about 0.4 of its atom's shortest bond.", "A label such as Fe1 counts that element's sites, in the structure's order.", "Moments that are too large can reverse the polarisation's sign, as they do in iron.", "r²SCAN puts the magnetic metals Cr, Fe and Co too low in energy beside many of their compounds, so one that has been made can seem unstable, most of all where that element is among its competing phases.", "In our tests r²SCAN made most magnetic metals' net moments too large, a few by over half. A weak moment can be several times too large, and even a large one may not be real."], "caution": "Some of these results are doubtful; see the notes after them.", "values": {"magnetic_order": "ferromagnetic", "kind_of_order_is_decided_in_this_method": true, "net_moment_μB_per_formula_unit": 17.95, "magnetisation_T": 2.09, "site_moments_μB": {"Fe1": 2.7, "Fe2": 3.23, "Ni": 0.97, "Rh": 1.0}, "spin_polarisation_at_fermi_level_percent": -61, "list_of_orders": [{"order": "parallel spins", "energy_meV_per_magnetic_atom": 0}, {"order": "spins opposed in none of the Fe1–Fe2 pairs at 2.49 Å, none of the Fe2–Fe2 pairs at 2.78 Å and all at 3.05 Å", "energy_meV_per_magnetic_atom": 71}, {"order": "spins opposed in half of the Fe1–Fe2 pairs at 2.49 Å, all of the Fe2–Fe2 pairs at 2.78 Å and none at 3.05 Å", "energy_meV_per_magnetic_atom": 178}, {"order": "spins opposed in all of the Fe1–Fe2 pairs at 2.49 Å, none of the Fe2–Fe2 pairs at 2.78 Å and none at 3.05 Å", "energy_meV_per_magnetic_atom": 284}]}, "structure": {"cell": {"a": 4.145, "c": 11.661}, "sites": [["Fe", "2a", 0, 0, 0], ["Fe", "8g", 0, 0.5, 0.1191], ["Ni", "2b", 0, 0, 0.5], ["Rh", "4e", 0, 0, 0.2514]], "relaxed_in": "r²SCAN", "starting_structure": "a calculated one from the Alexandria database"}, "ground_state": {"method": "r²SCAN", "program": "dft", "energy_above_hull_meV_per_atom": 39}, "notes_on_the_results": {"notes": ["By their coarse meshes of k-points, the list's energies can be several meV off.", "The polarisation is averaged over about 0.1 eV, and is negative since it favours the minority spin.", "This is the lowest state found from 16 collinear starts. The list's distances and energies, per Fe or Ni atom, are from rougher runs with fewer k-points, on the structure relaxed from parallel spins. With the two compared states relaxed and with the full k-points, the best other state lies 68 meV per Fe or Ni atom higher. The list leaves out further states, from +178 up.", "The ground state leaves out spin–orbit coupling, which is strong on Rh, and can change or remove the moments, and with them the order and any gap."]}}